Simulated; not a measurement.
{"formula": "AlPO4", "space_group": "I-4", "property": "elastic stiffness", "method": {"name": "r²SCAN, from the stresses under strains of about 1% with the atoms relaxed, at 0 K", "program": "dft", "known_error": "In our tests of r²SCAN on semiconductors and insulators without moments, the bulk modulus was typically 6% from the measured one (167 crystals), and the shear modulus 4%, mostly too high (57)."}, "notes": ["The constants are the independent ones, in Voigt's notation, with x along a and y in the plane of a and b.", "The first three moduli are a polycrystal's, as Hill's means of Reuss's and Voigt's bounds, and they give the sound speeds and the Debye temperature. The hydrostatic bulk modulus is a single crystal's, in the limit of zero pressure. The minimum conductivity is Cahill's estimate of what vibrations alone would carry in the same solid fully disordered, at high temperature, and isn't the crystal's.", "An elastically stable crystal can still have unstable vibrations.", "The remaining notes are on the crystal's structure and ground state.", "A real form can lie above another if it is made at high pressure or temperature. DFT can also misrank two forms, as r²SCAN puts rutile above anatase, and hcp Co above bcc.", "The gap in r²SCAN is typically 20 to 30% too narrow, by our tests."], "caution": "The crystal's structure or ground state is in some doubt; see the notes after the results.", "values": {"bulk_modulus_GPa": 21.3, "shear_modulus_GPa": 23.6, "young_modulus_GPa": 51.7, "poisson_ratio": 0.1, "elastically_stable": true, "elastic_constants_GPa": {"C11": 69.1, "C12": -28.6, "C13": 14.6, "C33": 66.8, "C44": 18.3, "C66": 23.5, "C16": -3.0}, "density_g_per_cm3": 2.19, "hydrostatic_bulk_modulus_GPa": 19.7, "bulk_modulus_bounds_GPa": [19.7, 22.9], "shear_modulus_bounds_GPa": [21.5, 25.6], "universal_anisotropy_index": 1.1, "bulk_over_shear_modulus": 0.9, "young_moduli_along_x_y_z_GPa": [50.5, 50.5, 56.3], "linear_compressibilities_along_x_y_z_per_TPa": [22.9, 22.9, 4.96], "longitudinal_sound_speed_km_per_s": 4.91, "transverse_sound_speed_km_per_s": 3.28, "mean_sound_speed_km_per_s": 3.58, "debye_temperature_K": 429, "minimum_lattice_thermal_conductivity_W_per_m_K": 1.0}, "measured": ["Measured on AlPO4 (α-quartz type, P3121): Debye temperature 492.5 K (298 K, from elastic constants, ultrasonic pulse).", "Measured on AlPO4 (α-quartz type, P3121): Poisson's ratio 0.09 (298 K, Hill average from single-crystal constants, ultrasonic pulse).", "Measured on AlPO4 (berlinite, P3121): bulk modulus 36 GPa (single crystal, isothermal, pressure derivative assumed 4, static compression).", "Measured on AlPO4 (berlinite, P3121): bulk modulus 29.3 GPa (298 K, adiabatic, constant electric field).", "Measured on AlPO4 (phase not stated): density 2.56 g/cm³ (specific gravity).", "Measured on AlPO4 (berlinite (α-quartz type), P3121): density 2.618 g/cm³ (298 K, X-ray diffraction).", "Measured on AlPO4 (trigonal, P3121): density 2.556 g/cm³ (single crystal, 298 K).", "Measured on AlPO4 (α-quartz type, P3121): longitudinal speed of sound 5.29 km/s (298 K, Hill average from single-crystal constants, ultrasonic pulse).", "Measured on AlPO4 (α-quartz type, P3121): shear modulus 33.02 GPa (298 K, Hill average from single-crystal constants, ultrasonic pulse).", "Measured on AlPO4 (berlinite, P3121): shear modulus 33 GPa (298 K, isotropic average, constant electric field).", "Measured on AlPO4 (α-quartz type, P3121): transverse speed of sound 3.55 km/s (298 K, Hill average from single-crystal constants, ultrasonic pulse)."], "structure": {"cell": {"a": 5.003, "c": 7.388}, "sites": [["Al", "2a", 0, 0, 0], ["P", "2c", 0, 0.5, 0.25], ["O", "8g", 0.0995, 0.2696, 0.1323]], "relaxed_in": "r²SCAN", "starting_structure": "a calculated one from the Materials Project"}, "ground_state": {"method": "r²SCAN", "program": "dft", "energy_above_hull_meV_per_atom": 7, "magnetic_order": "none"}, "notes_on_the_results": {"notes": ["The remaining notes are on the crystal's structure and ground state.", "The crystal lies 7 meV per atom above another structure of this formula, a measured one (COD 9010367) in space group P3_121."]}, "run_times": {"this_property": ["r²SCAN relaxation in a fixed cell for the elastic constants, 3 runs (6 atoms, 6×6×6 k-mesh): from 9 s (2 steps) to 20 s (5 steps) on 4 vCPUs (AMD EPYC), summing to 49 s.", "r²SCAN relaxation in a fixed cell for the elastic constants, 2 runs (6 atoms, 6×6×6 k-mesh, 6 steps): 11 to 15 s each on 16 vCPUs (AMD EPYC).", "Together these used 10 vCPU-minutes."]}}